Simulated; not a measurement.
{"formula": "C2H4LiNaO5", "space_group": "P-1", "property": "electric field gradients and quadrupole couplings", "method": {"name": "r²SCAN+rVV10", "program": "dft", "known_error": "In our tests on 74 crystals, 83 quadrupole couplings of various elements lay typically 10% from the measured ones, and within 25% four times in five, though small ones can be far off."}, "notes": ["The gradients are for atoms at rest. Vzz is the tensor's principal value of largest size. A coupling is the size of eQVzz/h, for the isotope's tabulated quadrupole moment Q (Stone, IAEA, INDC(NDS)-0833, 2021). A site's number counts its element's sites in the structure's order.", "Our tests had no ²H. Where water or a CH₃, NH₃ or NH₄ group turns, a measured coupling is an average, and can be far smaller.", "The remaining notes are on the crystal's structure and ground state.", "The gap in r²SCAN+rVV10 is typically 20 to 30% too narrow, by our tests."], "caution": "Some of these results are doubtful; see the notes after them.", "values": {"sites": {"Na1": {"Vzz_1e21_V_per_m2": -0.43, "asymmetry": 0.78, "Vzz_axis": "at 52° to its shortest bond (to O)", "isotope": "23Na", "quadrupole_coupling_size_MHz": 1.09, "highest_NQR_line_MHz": 0.599}, "Na2": {"Vzz_1e21_V_per_m2": -0.52, "asymmetry": 0.49, "Vzz_axis": "towards a neighbouring O", "isotope": "23Na", "quadrupole_coupling_size_MHz": 1.3, "highest_NQR_line_MHz": 0.677}, "Li1": {"Vzz_1e21_V_per_m2": -0.046, "asymmetry": 0.78, "isotope": "7Li", "quadrupole_coupling_size_MHz": 0.045, "highest_NQR_line_MHz": 0.024}, "Li2": {"Vzz_1e21_V_per_m2": 0.044, "asymmetry": 0.81, "isotope": "7Li", "quadrupole_coupling_size_MHz": 0.042, "highest_NQR_line_MHz": 0.023}, "H1": {"Vzz_1e21_V_per_m2": 2.51, "asymmetry": 0.04, "isotope": "2H", "quadrupole_coupling_size_MHz": 0.173, "highest_NQR_line_MHz": 0.132}, "H2": {"Vzz_1e21_V_per_m2": 3.06, "asymmetry": 0.14, "isotope": "2H", "quadrupole_coupling_size_MHz": 0.211, "highest_NQR_line_MHz": 0.166}, "H3": {"Vzz_1e21_V_per_m2": 3.46, "asymmetry": 0.12, "isotope": "2H", "quadrupole_coupling_size_MHz": 0.239, "highest_NQR_line_MHz": 0.186}, "H4": {"Vzz_1e21_V_per_m2": 2.46, "asymmetry": 0.04, "isotope": "2H", "quadrupole_coupling_size_MHz": 0.17, "highest_NQR_line_MHz": 0.129}, "H5": {"Vzz_1e21_V_per_m2": 2.5, "asymmetry": 0.06, "isotope": "2H", "quadrupole_coupling_size_MHz": 0.173, "highest_NQR_line_MHz": 0.132}, "H6": {"Vzz_1e21_V_per_m2": 2.46, "asymmetry": 0.03, "isotope": "2H", "quadrupole_coupling_size_MHz": 0.17, "highest_NQR_line_MHz": 0.129}, "H7": {"Vzz_1e21_V_per_m2": 2.85, "asymmetry": 0.15, "isotope": "2H", "quadrupole_coupling_size_MHz": 0.197, "highest_NQR_line_MHz": 0.155}, "H8": {"Vzz_1e21_V_per_m2": 3.81, "asymmetry": 0.1, "isotope": "2H", "quadrupole_coupling_size_MHz": 0.264, "highest_NQR_line_MHz": 0.204}, "C1": {"Vzz_1e21_V_per_m2": 4.13, "asymmetry": 0.33}, "C2": {"Vzz_1e21_V_per_m2": 4.22, "asymmetry": 0.39}, "C3": {"Vzz_1e21_V_per_m2": 4.38, "asymmetry": 0.43}, "C4": {"Vzz_1e21_V_per_m2": 4.23, "asymmetry": 0.35}, "O1": {"Vzz_1e21_V_per_m2": -12.7, "asymmetry": 0.84, "isotope": "17O", "quadrupole_coupling_size_MHz": 7.89, "highest_NQR_line_MHz": 2.14}, "O2": {"Vzz_1e21_V_per_m2": -12.0, "asymmetry": 0.54, "isotope": "17O", "quadrupole_coupling_size_MHz": 7.42, "highest_NQR_line_MHz": 2.12}, "O3": {"Vzz_1e21_V_per_m2": -13.1, "asymmetry": 0.43, "isotope": "17O", "quadrupole_coupling_size_MHz": 8.11, "highest_NQR_line_MHz": 2.35}, "O4": {"Vzz_1e21_V_per_m2": -12.6, "asymmetry": 0.59, "isotope": "17O", "quadrupole_coupling_size_MHz": 7.8, "highest_NQR_line_MHz": 2.21}, "O5": {"Vzz_1e21_V_per_m2": -12.5, "asymmetry": 0.53, "isotope": "17O", "quadrupole_coupling_size_MHz": 7.72, "highest_NQR_line_MHz": 2.21}, "O6": {"Vzz_1e21_V_per_m2": -13.6, "asymmetry": 0.3, "isotope": "17O", "quadrupole_coupling_size_MHz": 8.41, "highest_NQR_line_MHz": 2.48}, "O7": {"Vzz_1e21_V_per_m2": -13.0, "asymmetry": 0.46, "isotope": "17O", "quadrupole_coupling_size_MHz": 8.03, "highest_NQR_line_MHz": 2.32}, "O8": {"Vzz_1e21_V_per_m2": -13.2, "asymmetry": 0.43, "isotope": "17O", "quadrupole_coupling_size_MHz": 8.17, "highest_NQR_line_MHz": 2.37}, "O9": {"Vzz_1e21_V_per_m2": -12.9, "asymmetry": 0.86, "isotope": "17O", "quadrupole_coupling_size_MHz": 8.01, "highest_NQR_line_MHz": 2.17}, "O10": {"Vzz_1e21_V_per_m2": -12.0, "asymmetry": 0.55, "isotope": "17O", "quadrupole_coupling_size_MHz": 7.45, "highest_NQR_line_MHz": 2.12}}}, "structure": {"cell": {"a": 6.812, "b": 8.094, "c": 10.184, "alpha": 110.53, "beta": 96.58, "gamma": 91.93}, "sites": [["Na", "2i", 0.0967, 0.3531, 0.3503], ["Na", "2i", 0.4086, 0.6396, 0.647], ["Li", "2i", 0.2141, 0.9297, 0.8557], ["Li", "2i", 0.3229, 0.6287, 0.2029], ["H", "2i", 0.0393, 0.8888, 0.5053], ["H", "2i", 0.0696, 0.9326, 0.2618], ["H", "2i", 0.1322, 0.0341, 0.1647], ["H", "2i", 0.1321, 0.4702, 0.8761], ["H", "2i", 0.3068, 0.2939, 0.973], ["H", "2i", 0.3276, 0.0814, 0.4851], ["H", "2i", 0.4363, 0.0585, 0.7287], ["H", "2i", 0.4495, 0.0232, 0.1689], ["C", "2i", 0.0996, 0.7675, 0.4373], ["C", "2i", 0.2002, 0.6075, 0.9105], ["C", "2i", 0.2964, 0.2571, 0.0668], ["C", "2i", 0.3766, 0.2176, 0.5592], ["O", "2i", 0.041, 0.0346, 0.2326], ["O", "2i", 0.1271, 0.7601, 0.3155], ["O", "2i", 0.1336, 0.6511, 0.4898], ["O", "2i", 0.1833, 0.6793, 0.8177], ["O", "2i", 0.2667, 0.0946, 0.0456], ["O", "2i", 0.285, 0.6783, 0.034], ["O", "2i", 0.3157, 0.3792, 0.186], ["O", "2i", 0.3689, 0.3389, 0.5094], ["O", "2i", 0.4352, 0.9548, 0.7596], ["O", "2i", 0.4353, 0.237, 0.6857]], "relaxed_in": "r²SCAN+rVV10", "starting_structure": "a calculated one from the Materials Project"}, "ground_state": {"method": "r²SCAN+rVV10", "program": "dft", "energy_above_hull_meV_per_atom": 85, "magnetic_order": "none"}, "notes_on_the_results": {"notes": ["Where the asymmetry is near 1, Vzz's sign and axis say little."]}, "run_times": {"this_property": ["r²SCAN+rVV10 single point with electric field gradients (52 atoms, 96 k-points): 29 s on 16 vCPUs (AMD EPYC)."]}}